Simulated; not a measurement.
{"series": "P in place of Co at the grain boundaries of CoSi2 (fluorite)", "what_changes": "the boundary", "about": "These values are gathered from the members' own records, and the series may have further members that aren't given here. A pair of members is compared in the methods that have both. The methods disagree on it if two put it in opposite orders, each by more than any stated margin, and it's otherwise too close to tell if one is within that margin. Signs are counted likewise. A percentage is null where the mean size is within the margin. Agreement between methods doesn't show that they're right.", "quantities": [{"quantity": "segregation energy, in eV: the guest's lowest form at the boundary less its lowest in the bulk, so negative where it's bound", "methods_and_checks": ["r²SCAN relaxations, from a learned potential's search, with the other methods as single points on those structures, scaled to their own lattices. They're at 0 K, with one guest in a small periodic cell. A guest is kept to its named sort of site, in the bulk too, though it may prefer another. In our tests on 6 cases in conducting compounds, twice the area moved the lowest segregation energy by 0.03 eV on average (3% of the mean size, and at most 0.05 eV), and the change in the work of separation by 0.02 eV on average (2% of the mean size, and at most 0.03 eV). Harder searches on other potentials found a form over 0.05 eV lower, in the bulk or at the boundary, in 1 of 20 random cases, and on the faces in 1 of 20. The wider cells were of NiAl, RuAl and TiN, the searches were in those, ZrN and TaN, and neither had a silicide or an antisite. Too few measurements could be compared to pass or fail our segregation energies in conducting compounds. Against the only one, a loosely measured free energy in NiAl, r²SCAN bound the guest too strongly, by 438% of the measured size."], "members": [{"member": "Σ3 (112)[1-10] symmetric tilt boundary", "r²SCAN": -0.52, "PBEsol": -0.59, "RPBE": -0.51}, {"member": "Σ9 (221)[1-10] symmetric tilt boundary", "r²SCAN": 0.06, "PBEsol": -0.02, "RPBE": 0.0}, {"member": "Σ11 (113)[1-10] symmetric tilt boundary", "r²SCAN": -0.3, "PBEsol": -0.28, "RPBE": -0.38}, {"member": "Σ5 (310)[001] symmetric tilt boundary", "r²SCAN": -0.59, "PBEsol": -0.57, "RPBE": -0.48}], "agreement": {"margin": 0.05, "all methods": {"on_each_member's_sign": {"agree": 3, "disagree": 0, "too_close_to_tell": 1}, "on_each_pair's_order": {"agree": 5, "disagree": 0, "too_close_to_tell": 1}}, "PBEsol against r²SCAN": {"on_each_member's_sign": {"agree": 3, "disagree": 0, "too_close_to_tell": 1}, "on_each_pair's_order": {"agree": 5, "disagree": 0, "too_close_to_tell": 1}, "mean_difference": -0.0275, "mean_absolute_difference_as_percent_of_the_mean_size": 12.9, "mean_absolute_difference_in_changes_between_members_as_percent_of_their_mean_size": 18.0}, "RPBE against r²SCAN": {"on_each_member's_sign": {"agree": 3, "disagree": 0, "too_close_to_tell": 1}, "on_each_pair's_order": {"agree": 5, "disagree": 0, "too_close_to_tell": 1}, "mean_difference": -0.005, "mean_absolute_difference_as_percent_of_the_mean_size": 17.7, "mean_absolute_difference_in_changes_between_members_as_percent_of_their_mean_size": 29.5}}}, {"quantity": "change in the ideal work of separation, in eV for each guest, when the boundary is parted into two free faces, with the guest in its lowest form on or just under either face", "methods_and_checks": ["r²SCAN relaxations, from a learned potential's search, with the other methods as single points on those structures, scaled to their own lattices. They're at 0 K, with one guest in a small periodic cell. A guest is kept to its named sort of site, in the bulk too, though it may prefer another. In our tests on 6 cases in conducting compounds, twice the area moved the lowest segregation energy by 0.03 eV on average (3% of the mean size, and at most 0.05 eV), and the change in the work of separation by 0.02 eV on average (2% of the mean size, and at most 0.03 eV). Harder searches on other potentials found a form over 0.05 eV lower, in the bulk or at the boundary, in 1 of 20 random cases, and on the faces in 1 of 20. The wider cells were of NiAl, RuAl and TiN, the searches were in those, ZrN and TaN, and neither had a silicide or an antisite. Too few measurements could be compared to pass or fail our changes to cohesion in conducting compounds. r²SCAN had the right sign for 0 of 2 guests that mechanical tests find to strengthen NiAl's boundaries, or for 2 of 2 with the guest left where the cut finds it. No other compound was checked."], "members": [{"member": "Σ3 (112)[1-10] symmetric tilt boundary", "note": "A form on the faces that relaxed about 0.3 eV lower isn't counted, since in it the guest and another defect lie apart. So its faces are metastable, and the value of a guest that disturbs them is unsure by up to about 0.9 eV.", "r²SCAN": -2.16, "PBEsol": -1.97, "RPBE": -1.88}, {"member": "Σ9 (221)[1-10] symmetric tilt boundary", "r²SCAN": -1.78, "PBEsol": -1.68, "RPBE": -1.59}, {"member": "Σ11 (113)[1-10] symmetric tilt boundary", "note": "In r²SCAN, on the faces, the cell without the guest is magnetic, which may be an artefact. So its faces are metastable, and the value of a guest that disturbs them is unsure by up to about 0.6 eV.", "r²SCAN": -1.8, "PBEsol": -1.74, "RPBE": -1.46}, {"member": "Σ5 (310)[001] symmetric tilt boundary", "note": "In r²SCAN and RPBE, on the faces, the cell without the guest is magnetic, which may be an artefact. So its faces are metastable, and the value of a guest that disturbs them is unsure by up to about 0.6 eV. ", "r²SCAN": -2.34, "PBEsol": -2.25, "RPBE": -2.16}], "agreement": {"margin": 0.05, "all methods": {"on_each_member's_sign": {"agree": 4, "disagree": 0}, "on_each_pair's_order": {"agree": 5, "disagree": 1}}, "PBEsol against r²SCAN": {"on_each_member's_sign": {"agree": 4, "disagree": 0}, "on_each_pair's_order": {"agree": 5, "disagree": 0, "too_close_to_tell": 1}, "mean_difference": 0.11, "mean_absolute_difference_as_percent_of_the_mean_size": 5.4, "mean_absolute_difference_in_changes_between_members_as_percent_of_their_mean_size": 19.6}, "RPBE against r²SCAN": {"on_each_member's_sign": {"agree": 4, "disagree": 0}, "on_each_pair's_order": {"agree": 5, "disagree": 0, "too_close_to_tell": 1}, "mean_difference": 0.247, "mean_absolute_difference_as_percent_of_the_mean_size": 12.3, "mean_absolute_difference_in_changes_between_members_as_percent_of_their_mean_size": 27.9}}}]}